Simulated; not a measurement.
{"formula": "ThSi", "space_group": "Pnma", "property": "relaxed structure and ground state", "method": {"name": "PBEsol", "program": "dft", "in_general": "The crystal is relaxed with density functional theory in a plane-wave PAW code, using PBEsol, a GGA functional, with spin. DFT starts from a learned potential's guess (PET-MAD or PET-OMat) where that lies near the starting structure, and from the starting structure too where the guess goes far. A few collinear magnetic orders are tried wherever a moment survives, and the relaxation keeps the starting symmetry unless such an order lowers it. All this is at 0 K, for perfectly ordered crystals, without zero-point energy, spin–orbit coupling, a Hubbard U or long-range dispersion forces."}, "notes": ["Thorium has no stable isotope, so this crystal is radioactive."], "values": {"volume_Å3_per_atom": 23.52, "density_g_per_cm3": 9.18, "formation_energy_eV_per_atom": -0.718, "band_gap_eV": 0.0, "magnetic_order": "none"}, "structure": {"cell": {"a": 7.902, "b": 4.077, "c": 5.84}, "sites": [["Th", "4c", 0.1797, 0.25, 0.1226], ["Si", "4c", 0.0373, 0.25, 0.6253]], "relaxed_in": "PBEsol", "starting_structure": "a measured one from the Crystallography Open Database", "before_relaxation": {"space_group": "Pnma", "cell": {"a": 7.88, "b": 4.15, "c": 5.89}, "sites": [["Th", "4c", 0.18, 0.25, 0.13], ["Si", "4c", 0.03, 0.25, 0.61]]}}, "measured": ["Measured at an unlisted temperature: a = 7.880 Å, b = 4.150 Å and c = 5.890 Å (Jacobson et al., Journal of the American Chemical Society 78, 4850, 1956; COD 4124657). The relaxed volume is 2.3% smaller. In the measured cell, the relaxed fractional coordinates put every atom within 0.11 Å of its measured place. One Si atom's 2 nearest Si in the measured crystal lie at a mean of 2.49 Å, and in the relaxed one the same atoms lie at a mean of 2.58 Å. Either the calculation or the measurement may be at fault, since published coordinates are often much less sure than the cell."], "notes_on_the_results": {"notes": ["Relaxed ThSi: space group Pnma, 8 atoms in the primitive cell, 23.52 Å³ per atom, 9.18 g/cm³", "Neighbours: Th has 7 Si at 3.03 to 3.18 Å and 6 Th (4 at 3.73 and 2 at 3.78 Å). Si has 2 Si at 2.58 Å (105° apart) and 7 Th at 3.03 to 3.18 Å.", "Formation energy: −0.718 eV per atom, from fcc Th (space group Fm-3m) and Si (space group Fd-3m).", "Magnetism: no moments. No lower state came from starting with parallel or opposed spins.", "Band gap (PBEsol): none, so it is a metal. The density of states at the Fermi level, averaged over about 0.1 eV, is 0.70 per eV per atom."]}, "run_times": {"this_calculation": ["PBEsol single point, 10 runs (8 atoms): from 7 s (180 k-points, light settings) to 16 s (180 k-points, spin-polarised, light settings) on 4 vCPUs, summing to 1.9 min.", "PBEsol single point, 2 runs (16 atoms, 90 k-points, spin-polarised, light settings): 10 to 11 s each on 16 vCPUs (Intel Xeon).", "PBEsol relaxation (8 atoms, 210 k-points, 5 steps): 16 s on 4 vCPUs (Intel Xeon).", "PBEsol relaxation (8 atoms, 490 k-points, 4 steps): 10 s on 16 vCPUs (AMD EPYC).", "PBEsol single point with band energies (8 atoms, 240 k-points, bands at 212 k-points): 13 s on 4 vCPUs (Intel Xeon).", "Together these used 18 vCPU-minutes."]}}